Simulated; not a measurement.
{"step": "CH3C(C)CC(CH2)CH2* + O* → CH3C(C)CC(CH)CH2* + OH*", "face": "Ru(10-15)", "about": "Part of a network of reactions for the thermal atomic layer deposition of Ru on itself. The slab was cut from the crystal at rev-vdW-DF2's lattice (a = 2.711, c = 4.276 Å), and is 7.2 Å thick, with its lowest 50% of atoms held. It has narrow (0001) terraces, between steps of both close-packed sorts. In rev-vdW-DF2's tests of this slab with Cl, CO and an adatom, a finer k-mesh than the energies' moved an energy of adsorption by up to 0.01 eV (0.6%), a wider cell (where the site was the same) by 0.01 eV (0.6%), and more held layers by 0.13 eV (7.0%), where the percentages are of those energies' mean size.", "method": "Plane-wave PAW DFT in our DFT code. rev-vdW-DF2 made the structures and vibrations, from starts that learned potentials proposed, and r²SCAN+rVV10, optB88-vdW and RPBE are single points on those structures. optB88-vdW is close kin to rev-vdW-DF2, so their agreement shows little, and RPBE has no dispersion, so it binds large fragments too weakly. A star marks what is adsorbed. Each fragment is alone in its cell on a clean face, where a film that grows is crowded and rough. Energies are electronic, with no zero-point energy unless they say so. The slab is Ru80, with its lowest 40 atoms held, in a cell of 1.35 nm² by 25 Å, with a dipole correction. Its k-mesh is 2×2 shifted for structures and 3×3 for energies, which are extrapolated from a Gaussian smearing of 0.2 eV. Each energy had a search for lower electronic states. rev-vdW-DF2's also tested for a magnet, and the other methods have spin only where it found one. Wavenumbers are with the slab held still, so by the reduced mass the stretch of a bond to one of its atoms is too low, by up to about half where that atom is much the lighter. Reactants and products are each at their lowest found, and apart, from runs that aren't among those timed here. Atoms count as bonded within 1.22 times the sum of their covalent radii plus 0.1 Å, and hollows of different stacking aren't told apart.", "search": "The learned potential PET-MAD began 18 scans and 40 guesses with the bonds half made, and refined the lowest, which it also tried at 24 other places. Another learned potential climbed from 32 copies of the lowest tops. DFT tried 4 of the lowest paths, and a lower one may exist. Moves between sites and conformers are taken to be faster than the step. One calculator jumped between all these structures, which is the likely cause of any warning on its trajectory's energy.", "known_errors": ["Against 15 barriers of small molecules on Ru, Rh, Ir and NiAl, derived from measurements (three are those of functionals that match molecular beams, one of them RPBE), the mean absolute error was 0.41 eV (46% of the mean size) in rev-vdW-DF2, 0.50 (55%) in r²SCAN+rVV10, 0.35 (39%) in optB88-vdW and 0.16 (18%) in RPBE. On average rev-vdW-DF2 put the 7 from the gas 0.56 eV (77%) too low, the 5 splittings on the surface 0.29 eV (31%) too low and the 3 recombinations 0.28 eV (22%) too high. In rev-vdW-DF2, 29 differences between them of over 0.2 eV (0.87 on average) were 58% off, and 86% had the right sign. So rev-vdW-DF2 missed our pass mark (0.2 eV and 25%, with differences under 50% off and 85% right in sign). RPBE met it. Trends between faces are barely tested. No measured case had a halogen, a precursor or a large ligand, or was on Mo or a silicide.", "A random 162 steps were searched again on PET-MAD alone, about three times as hard and from another seed. In rev-vdW-DF2 its top was over 0.1 eV lower (about 14% of a typical barrier) in 24, and that much higher in 11. Only 10 of the lower ones were converged saddles that lead to the products, and those were at most 0.5 eV lower.", "As a test of the program alone, VASP made r²SCAN+rVV10 single points on the same structures for 1099 steps of smaller fragments without spin. Its barriers differed from our DFT code's by a mean 0.004 eV (0.6% of their mean size), and by at most 0.03."], "outcome": "The top is a saddle that was converged on DFT's forces, with a negative curvature along its mode. DFT relaxations from its two sides gave the structures before and after it. Those could stop at 0.05 eV/Å, so either may be a shelf and no true minimum.", "top_above_the_reactants_eV": {"rev-vdW-DF2": 1.55, "r²SCAN+rVV10": 1.63, "optB88-vdW": 1.62, "RPBE": 1.72, "range": "0.17 eV, 10% of their mean size (0.08 eV without RPBE)"}, "reaction_energy_eV": {"rev-vdW-DF2": 0.31, "r²SCAN+rVV10": 0.29, "optB88-vdW": 0.35, "RPBE": 0.35, "range": "0.06 eV, 18% of their mean size (0.06 eV without RPBE)", "signs": "agree"}, "rates": {"about": "By transition-state theory, at kT/h over the highest in free energy of the top and the two sides, with no tunnelling, diffusion or count of equivalent paths. Where two fragments meet, a constant is per site, and is to be multiplied by both coverages. The adsorbate's atoms vibrate harmonically on a rigid slab, with imaginary modes and those under 50 cm⁻¹ raised to that, which understates the entropy of what is loosely bound.", "°C": [200, 300, 400], "forward": {"rev-vdW-DF2_zero_point_change_to_the_top_eV": -0.15, "rev-vdW-DF2_prefactor_over_the_top_at_300_°C_per_s": "1.4e+13", "log10_rate_constant_per_s": {"rev-vdW-DF2": [-1.8, 0.9, 2.8], "r²SCAN+rVV10": [-2.6, 0.2, 2.2], "optB88-vdW": [-2.5, 0.3, 2.3], "RPBE": [-3.6, -0.6, 1.5], "range": [1.8, 1.5, 1.3], "range_without_RPBE": [0.8, 0.7, 0.6]}}, "backward": {"rev-vdW-DF2_zero_point_change_to_the_top_eV": -0.14, "rev-vdW-DF2_prefactor_over_the_top_at_300_°C_per_s": "4.8e+12", "log10_rate_constant_per_s": {"rev-vdW-DF2": [0.9, 3.0, 4.5], "r²SCAN+rVV10": [-0.1, 2.1, 3.7], "optB88-vdW": [0.6, 2.7, 4.2], "RPBE": [-0.4, 1.9, 3.5], "range": [1.3, 1.1, 1.0], "range_without_RPBE": [1.0, 0.9, 0.8]}}}, "in_rev-vdW-DF2": {"apart": {"CH3C(C)CC(CH2)CH2*": "C to 4 Ru; C to 1 Ru (×2); C to 2 Ru (×3)", "O*": "O to 2 Ru", "CH3C(C)CC(CH)CH2*": "C to 4 Ru; C to 1 Ru (×2); C to 2 Ru (×2); C to 3 Ru", "OH*": "O to 2 Ru"}, "along_the_path": {"before": {"eV_against_the_top_on_the_structures_mesh": -1.2, "parting_C9–H10_Å": 1.15, "forming_H10–O15_Å": 2.92, "bonded": "C to 4 Ru; C to 1 Ru (×3); C to 2 Ru; C to 3 Ru; H to 1 Ru; O to 2 Ru"}, "top": {"eV_against_the_top_on_the_structures_mesh": 0.0, "parting_C9–H10_Å": 1.44, "forming_H10–O15_Å": 1.36, "bonded": "C to 3 Ru (×2); C to 1 Ru (×2); C to 2 Ru; O to 2 Ru"}, "after": {"eV_against_the_top_on_the_structures_mesh": -1.12, "parting_C9–H10_Å": 3.38, "forming_H10–O15_Å": 0.97, "bonded": "C to 4 Ru; C to 1 Ru (×3); C to 2 Ru; C to 3 Ru; O to 2 Ru"}}, "at_the_top": {"bonds_to_the_slab_Å": {"C1–Ru(s)": [1.98, 2.05, 2.32], "C2–Ru(s)": [2.25], "C7–Ru(s)": [2.08, 2.15], "C9–Ru(s)": [2.15, 2.42, 2.49], "C12–Ru(s)": [2.14], "O15–Ru(s)": [2.0, 2.07]}, "own_bonds_Å": {"C1–C2": 1.45, "C2–C3": 1.5, "C2–C7": 1.42, "C7–C8": 1.47, "C8–C9": 1.44, "C8–C12": 1.45}, "bader_charge_e": -1.83, "bader_charges_e": {"C1": -0.49, "C2": -0.04, "C3": 0.03, "C7": -0.28, "C8": -0.04, "C9": -0.44, "C12": -0.18, "O15": -0.92}, "work_function_eV": {"clean": 4.87, "with_it": 4.6}, "d_band_centre_of_the_bonded_atoms_when_clean_eV": -1.44, "largest_move_of_a_slab_atom_Å": 0.14, "wavenumbers_cm-1": "1656i 102 117 129 142 183 245 267 279 301 320 368 386 411 452 495 504 550 566 623 626 681 803 867 926 964 988 997 1058 1162 1211 1224 1254 1294 1347 1384 1392 1421 1428 2737 2926 2957 2996 3030 3039", "structure_Å": "C1 0.00 0.00 0.31; C2 -0.24 1.06 1.27; C3 -0.14 0.89 2.75; H4 -1.11 0.54 3.14; H5 0.62 0.14 3.01; H6 0.10 1.83 3.26; C7 -0.66 2.22 0.55; C8 -1.01 3.57 0.99; C9 -2.38 3.95 0.73; H10 -3.46 3.11 1.19; H11 -2.70 4.89 1.25; C12 -0.05 4.42 1.67; H13 0.67 3.91 2.33; H14 -0.44 5.35 2.08; O15 -4.74 2.72 1.43; Ru(s) -0.61 -1.04 -1.35; Ru(s) 1.73 -0.85 -0.14; Ru(s) 1.36 1.84 -0.11; Ru(s) -0.93 1.66 -1.43; Ru(s) -1.23 4.34 -1.44; Ru(s) -3.59 5.45 -0.73; Ru(s) -3.30 2.78 -0.83; Ru(s) 1.15 4.59 -0.10; Ru(s) -5.57 3.85 0.01; Ru(s) -5.16 1.21 0.08"}}, "run_times": ["a search for a fragment's poses with the learned potential PET-MAD (94 atoms): 690 s on 16 vCPUs (AMD EPYC).", "a search for a step's saddles with the learned potential PET-MAD (95 atoms): 1,373 s on 16 vCPUs (Intel Xeon).", "rev-vdW-DF2 search for a saddle and its ends in our DFT code, with the learned potential PET-MAD choosing the steps, 2 runs (95 atoms): 546 to 1,667 s each on 16 vCPUs (AMD EPYC).", "rev-vdW-DF2 relaxation of a slab in our DFT code (80 atoms): 45 s on 16 vCPUs (AMD EPYC).", "rev-vdW-DF2 single point on a slab in our DFT code, with a search for lower electronic states, 3 runs (80 to 95 atoms): 31 to 819 s each on 16 vCPUs (AMD EPYC).", "r²SCAN+rVV10 single point on a slab in our DFT code, with a search for lower electronic states, 2 runs (80 to 95 atoms): 170 to 351 s each on 16 vCPUs (AMD EPYC, Intel Xeon).", "optB88-vdW single point on a slab in our DFT code, with a search for lower electronic states, 2 runs (80 to 95 atoms): 45 to 71 s each on 16 vCPUs (AMD EPYC).", "RPBE single point on a slab in our DFT code, with a search for lower electronic states, 2 runs (80 to 95 atoms): 39 to 85 s each on 16 vCPUs (AMD EPYC, Intel Xeon).", "searches for saddles and their ends with a learned potential, and not DFT (95 atoms): 36 s on one shared H100.", "rev-vdW-DF2 force constants of an adsorbate by finite differences in our DFT code, 3 runs (95 atoms): 572 to 1,029 s each on 16 vCPUs (AMD EPYC, Intel Xeon)."]}